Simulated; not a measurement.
{"formula": "Ca2Cu2HfS5", "space_group": "C2/m", "property": "lattice thermal conductivity", "of": {"temperature_K": 600}, "method": {"name": "the phonons' Boltzmann equation with three-phonon, four-phonon and isotope scattering, and wave-like tunnelling between branches, on forces from r²SCAN", "program": "The DFT code, phono3py 4.13 and FourPhonon 1.3, with our own scripts for the force constants", "known_error": "In our tests near 300 K, some in PBEsol, crystals that were too anharmonic for this method or had imaginary modes came out at 0.3 to 4 times the measured value."}, "notes": ["The crystal is taken as perfectly ordered, and any mixing of its elements on one kind of site, as in a solid solution, would usually lower the conductivity, and greatly if their masses differ widely.", "An element's sites are numbered in the order in which the structure lists them.", "Wavevectors q are in the reciprocal axes of the conventional cell.", "The values leave out spin–orbit coupling.", "The remaining notes are on the crystal's structure and ground state.", "r²SCAN puts Cu's and Ag's filled d levels too high, so such a compound's gap is typically 0.6 to 1.1 eV too narrow, and can close."], "caution": "Some of these results are doubtful; see the notes after them.", "structure": {"cell": {"a": 12.538, "b": 3.761, "c": 9.156, "beta": 116.61}, "sites": [["Ca", "4i", 0.1669, 0, 0.7069], ["Cu", "4i", 0.4364, 0, 0.7011], ["Hf", "2a", 0, 0, 0], ["S", "2d", 0, 0.5, 0.5], ["S", "4i", 0.1654, 0, 0.2931], ["S", "4i", 0.3837, 0, 0.0624]], "relaxed_in": "r²SCAN", "starting_structure": "a calculated one, made by putting other elements into a structure from the Materials Project or the Crystallography Open Database and relaxing it with the learned potential PET-OMat"}, "values": {"conductivity_W_per_m_K": null}, "ground_state": {"method": "r²SCAN", "program": "dft", "energy_above_hull_meV_per_atom": 18, "magnetic_order": "none"}, "notes_on_the_results": {"notes": ["The conductivity isn't settled, since in displacements as large as thermal motion's at 600 K the cubic forces are 31.4% of the harmonic ones, and we trust force constants of the lattice at rest only up to 30%. The fitted force constants give no imaginary phonon.", "Its phonons' widths are on average 10.7% of their frequencies, where we trust this perturbation theory only up to 8%. The solution itself came to 0.95 W/(m K), as a mean over directions. That and the figures below may be far off, and count as no values. In our tests, crystals that were too anharmonic mostly came out at 0.4 to 0.9 times their measured conductivities, but CuI at 4 times. The force constants were fitted to the forces in 142 randomly displaced supercells, with Born charges found by perturbation theory with r²SCAN.", "By direction, the solution came to 0.75 W/(m K) along a, 1.45 along b and 0.70 along c, and its principal values are 0.62, 0.77 and 1.45. The lowest lies 20° from the normal to a and b.", "The heat capacity is 2.10 MJ/(m³ K). In displacements as large as classical thermal motion's, the cubic forces are 31% of the harmonic ones. The strongest bonds set that figure, which says little of a loosely held atom. Over all the modes, most of which carry little heat, the phonons' widths are on average 10.7% of their frequencies. Four-phonon collisions make 20% of the scattering of those that carry the heat.", "Half of the heat is carried by phonons below 43 cm⁻¹, and nine tenths below 135, in a spectrum that reaches 344. Half is carried by free paths of over 6.7 nm, in modes that hold 0.69% of the heat capacity. Half is carried by phonons that are faster than 2.3 km/s, and half by those that live longer than 2.9 ps. These medians follow whichever modes still carry the heat, so more scattering can raise them. Those figures are of the mean over directions. In the worst one, half of the heat is carried by modes that hold 0.21% of the heat capacity, and the carriers' velocities have a median component that way of 1.5 km/s, and their lifetimes a median of 4.0 ps. In the best, those are 1.0%, 1.8 km/s and 2.0 ps.", "By frequency, in steps of 25 cm⁻¹ from zero, the shares of the heat are 19, 40, 17, 9, 4, 2, 2, 2 and 2%, with 4% above 225. By branch, counted from the lowest at each wavevector, the first 6 carry 19, 29, 24, 4, 3 and 2%, and the other 24 together 19%.", "These are the 8 modes with the largest shares of the heat on this mesh of 1,050 wavevectors, each with its number of equivalent wavevectors, its frequency, speed and lifetime, and their joint share: branch 3 at q = (1/5, 0, −1/7), ×2, 29 cm⁻¹, 4.6 km/s, 14 ps, 3.4%; branch 3 at q = (0, 1/15, 0), ×2, 33 cm⁻¹, 5.4 km/s, 8.5 ps, 3.1%; branch 3 at q = (0, 0, 1/7), ×2, 25 cm⁻¹, 4.3 km/s, 14 ps, 2.9%; branch 2 at q = (1/5, 1/15, −1/7), ×4, 25 cm⁻¹, 2.9 km/s, 15 ps, 2.6%; branch 2 at q = (1/5, 1/15, 0), ×4, 24 cm⁻¹, 2.8 km/s, 14 ps, 2.2%; branch 3 at q = (0, 1/15, 1/7), ×4, 38 cm⁻¹, 4.4 km/s, 5.3 ps, 2.1%; branch 3 at q = (1/5, 1/15, −1/7), ×4, 41 cm⁻¹, 4.5 km/s, 4.3 ps, 1.8%; branch 3 at q = (1/5, 0, 0), ×2, 27 cm⁻¹, 4.5 km/s, 7.3 ps, 1.7%. The modes nearest Γ also stand for the longer waves that the mesh misses, so their shares, and those of the lowest frequencies, depend on the mesh. The four-phonon rates are sampled at random, so the lifetime and share of a mode that is scattered mostly that way can be far off.", "It would be 20% higher without four-phonon scattering, the same with one isotope of each element, and 2% lower by relaxation times, which treat every collision as resisting the flow. Tunnelling between modes gives 33% of it, or 0.31 W/(m K), which is left out of the shares of the heat above. Our own correction for the longest sound waves, which phono3py's mesh samples poorly, gives 9% of the conductivity. In grains of 100 nm, whose walls scatter every phonon, it is 0.86 W/(m K), or 91% as much. That includes 0.31 W/(m K) of tunnelling, which was calculated again with the walls' scattering added to the modes' widths. Of the heat in those grains, tunnelling aside, half is carried below 48 cm⁻¹ and nine tenths below 152, and the lowest three branches carry 68%. With tunnelling, the conductivity within such a grain is 0.67 W/(m K) along a, 1.34 along b and 0.61 along c. Tunnelling isn't calculated again for the mean values without four-phonon scattering and with one isotope of each element, but is held at 0.31 W/(m K).", "By the fitted force constants, the lowest optical mode at Γ is 52 cm⁻¹, moving the atoms mostly along b, with 55% of its kinetic energy on Hf, 28% on Cu and 10% on S; and the lowest mode of the waves that double the cell, at q = (0, 0, 1/2), is 35 cm⁻¹, moving the atoms mostly along b, with 74% of its kinetic energy on Hf and 18% on S (14% on S3). Under 40 cm⁻¹ the fit can be off by tens of cm⁻¹, and can hide a weak instability. A mode can be low because its atoms are heavy, so these shares needn't show which atom is held most loosely.", "At 600 K its phonons are strongly damped. Heat then also shifts their frequencies, which is left out, and can change the value by a third or more.", "A separate calculation of its harmonic spectrum, by frozen waves, found no imaginary mode at its own wavevectors."]}, "run_times": {"this_property": ["Drawing of randomly displaced supercells: 1 s on 4 vCPUs (AMD EPYC).", "r²SCAN single point, 146 runs: from 13 s (30 atoms, 3×3×3 k-mesh) to 68 s (50 atoms, 42 k-points) on 16 vCPUs, summing to 59 min.", "r²SCAN DFPT permittivity and Born charges with their ground state (10 atoms, 216 k-points, further k-points of its own for the field's response): 61 s on 16 vCPUs (AMD EPYC).", "phono3py and FourPhonon, phonon Boltzmann transport with three-phonon scattering and randomly sampled four-phonon processes, after a fit of force constants to given forces (10 atoms, 1,050 three-phonon q-points): 6.3 min on 16 vCPUs (AMD EPYC).", "Together these used 18 vCPU-hours."]}}